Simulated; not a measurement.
{"formula": "K2MnH5", "space_group": "P4/mmm", "property": "magnetic ordering temperature, exchange couplings and magnons", "method": {"name": "r²SCAN linear response, with a classical Monte Carlo", "program": "The DFT code and UppASD 6.0.2", "known_error": "On insulators it came within a fifth of the measured ordering temperature for 10 of 16 in our first test, but within a quarter for only 3 of 11 in a second, where it gave 0.5 to 5 times the measured one."}, "notes": ["The spins are turned slightly, with all the electrons free to relax, and the energy is mapped on E = −Σ J e·e over pairs of unit vectors, so a positive J favours parallel spins.", "The magnons are from linear spin-wave theory without anisotropy.", "The response is on a k-mesh of 125 points, with 172 empty bands and a smearing of 0.05 eV.", "The Curie–Weiss temperature is much rougher than an ordering temperature, and can have the wrong sign where couplings compete.", "A coupling's neighbours are the number of such pairs that an atom of its first site has, on average.", "With the same couplings, quantum spins S would have mean-field and Curie–Weiss temperatures (S + 1)/S times as large as these classical ones.", "For Cr, Mn, Fe and Ni, r²SCAN's couplings are about 1.1 to 1.7 times too strong (judging by Alaei et al., arXiv:2504.15764). Classical spins order too low, which partly hides that in the temperature.", "The remaining notes are on the crystal's structure and ground state.", "r²SCAN can choose the wrong magnetic order, or give one to a crystal that really has none."], "caution": "Some of these results are doubtful; see the notes after them.", "values": {"neel_temperature_K": null, "mean_field_temperature_K": 396, "curie_weiss_temperature_K": -284, "model_keeps_the_order": true, "magnon_bandwidth_meV": 63, "fastest_magnon_speed_km_per_s": 37, "slowest_magnon_speed_km_per_s": 3.0, "mean_spins_with_what_they_induce_μB": {"Mn": 3.74}, "chief_couplings": [{"pair": "Mn–Mn", "distance_Å": 3.89, "neighbours": 2, "spins": "opposed", "J_meV": -42.7}, {"pair": "Mn–Mn", "distance_Å": 5.76, "neighbours": 4, "spins": "opposed", "J_meV": -0.37}, {"pair": "Mn–Mn", "distance_Å": 7.78, "neighbours": 2, "spins": "parallel", "J_meV": 7.8}]}, "structure": {"cell": {"a": 5.76, "c": 3.892}, "sites": [["K", "2e", 0, 0.5, 0.5], ["Mn", "1a", 0, 0, 0], ["H", "1b", 0, 0, 0.5], ["H", "4j", 0.2077, 0.2077, 0]], "relaxed_in": "r²SCAN", "starting_structure": "a calculated one, made by putting other elements into a structure from the Materials Project or the Crystallography Open Database and relaxing it with the learned potential PET-OMat"}, "ground_state": {"method": "r²SCAN", "program": "dft", "energy_above_hull_meV_per_atom": 9, "magnetic_order": "antiferromagnetic"}, "notes_on_the_results": {"notes": ["In this calculation it is an insulator.", "All of one atom's couplings add up to: Mn +102 meV. In such a sum each counts as positive where it favours this order. The model fades them out between 7 and 14 Å, and each sum is of the faded ones, though the chief couplings are given whole. In the model, parallel spins lie 88 meV per spin above this order, with the structure held.", "In the model this order is stable against every small turn, so no spiral, canting or other order lies lower.", "In a classical Monte Carlo (UppASD) it orders at 63 K, against 396 K in mean field. Its couplings of over a twentieth of the strongest join the spins only into chains. The Monte Carlo's figure then rests on what little holds the order together, and on the shape of the sample that was simulated, so it isn't given as a value. Whether and where the real crystal orders would also depend on quantum fluctuations and on the anisotropy, which is left out.", "The remaining notes are on the crystal's structure and ground state.", "In rougher runs, whose k-points may differ, another magnetic order lies only 1.0 meV per Mn above the one that is given, and has a gap in r²SCAN that is about 0.6 eV narrower.", "Without a U, the gap in r²SCAN of a compound with moments on an open d shell can be several times too narrow."]}, "run_times": {"this_property": ["r²SCAN single point (16 atoms, 4×4×4 k-mesh, spin-polarised, light settings): 11 s on 4 vCPUs (Intel Xeon).", "r²SCAN single point with exchange couplings (16 atoms, 5×5×5 k-mesh, spin-polarised): 2.9 min on 16 vCPUs (Intel Xeon).", "UppASD, classical Heisenberg Monte Carlo temperature scan with the model's ground state and spin waves (2 spins and 98 couplings per cell, supercells of some thousands of spins): 34 s on 16 vCPUs (Intel Xeon).", "Together these used 56 vCPU-minutes."]}}